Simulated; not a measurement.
{"formula": "Rb2U2SnTe6", "space_group": "C2/m", "property": "effective masses", "method": {"name": "r²SCAN+rVV10 without spin–orbit coupling or phonons, as the bare bands' conductivity masses, averaged over each edge's carriers at 300 K", "program": "The DFT code and BoltzTraP2 26.3.1"}, "notes": ["A carrier's mass is the harmonic mean over directions.", "The distance to the next band is the least at one k-point, among the states within 0.1 eV of the edge.", "The moments are held in their order, which a real crystal may have lost at 300 K. Another order, even of nearly the same energy, can halve or double a heavy mass.", "Values are capped at 50 mₑ. A heavier mass is only rough, and the interpolation's noise can make it far too light.", "In reality an actinide's 5f bands are much changed by spin–orbit coupling and by correlation, which are left out, so the figures for any edge that is made of them are only a rough guide.", "The remaining notes are on the crystal's structure and ground state.", "A partly filled 5f shell has several states in r²SCAN, and a calculation can end in one that is up to 0.1 eV per atom above the lowest, with another gap and another ranking of the magnetic orders.", "The ground state's moments on uranium are the spins alone, without the orbital moments that spin–orbit coupling brings. The real moments on uranium, and their order, may be quite different, or they may vanish.", "r²SCAN+rVV10 can choose the wrong magnetic order, or give one to a crystal that really has none."], "caution": "Some of these results are doubtful; see the notes after them.", "structure": {"cell": {"a": 7.754, "b": 13.522, "c": 8.876, "beta": 106.3}, "sites": [["Rb", "4g", 0, 0.1619, 0], ["U", "4h", 0, 0.3326, 0.5], ["Sn", "2c", 0, 0, 0.5], ["Te", "4i", 0.2836, 0, 0.2977], ["Te", "8j", 0.2379, 0.1707, 0.7002]], "relaxed_in": "r²SCAN+rVV10", "starting_structure": "a calculated one from the Alexandria database"}, "values": {"electron_mass_mₑ": 3.1, "electron_masses_by_direction_mₑ": {"along a": 1.1, "along b": "over 50", "normal to the ab plane": "over 50"}, "electron_density_of_states_mass_mₑ": 8.8, "effective_density_of_conduction_states_at_300_K_per_cm3": 6.5e+20, "distance_to_the_next_conduction_band_of_its_spin_eV": 0.0, "hole_mass_mₑ": 12, "hole_masses_by_direction_mₑ": {"along a": 4.2, "along b": "over 50", "normal to the ab plane": "over 50"}, "hole_density_of_states_mass_mₑ": 12, "effective_density_of_valence_states_at_300_K_per_cm3": 1e+21, "distance_to_the_next_valence_band_of_its_spin_eV": 0.0}, "ground_state": {"method": "r²SCAN+rVV10", "program": "dft", "energy_above_hull_meV_per_atom": 25, "magnetic_order": "antiferromagnetic"}, "notes_on_the_results": {"notes": ["Electrons: 1.06 mₑ along a, 68 along b and over 80 normal to the ab plane, with a harmonic mean of 3.09. Their density-of-states mass, with all bands and valleys, is 8.76 mₑ. At the edge's own wavevector, the next band of its spin lies 0.06 eV higher. Among the states within 0.1 eV of the edge, that vertical distance falls to zero.", "Holes: 4.17 mₑ along a, 78 along b and 280 normal to the ab plane, with a harmonic mean of 11.7. Their density-of-states mass, with all bands and valleys, is 12.0 mₑ. At the edge's own wavevector, the next band of its spin lies 0.02 eV lower. Among the states within 0.1 eV of the edge, that vertical distance falls to zero.", "The gap of these bands, 0.41 eV, is well under HSE06's, 1.42, so their edges may be other states than the real ones, or have other shapes.", "The magnetic cell is twice as large as the crystal's primitive cell. That folds the bands, so the next band can be the same one, brought from another wavevector.", "The remaining notes are on the crystal's structure and ground state.", "The ground state's band edges weren't searched for again with spin–orbit coupling, so its gap with that may be too wide.", "In r²SCAN+rVV10, a gap as narrow as this crystal's is often half the real one, or less."], "on_the_method": {"known_error": "We have no test on magnets or on bands as narrow as its electrons' and holes', whose masses depend strongly on the functional, and whose real carriers often hop as small polarons."}}, "run_times": {"this_property": ["r²SCAN+rVV10 single point with band energies, 6 runs (22 atoms, 72 k-points, spin-polarised): from 43 s (bands at 2 k-points) to 7.5 min (bands at 320 k-points) on 16 vCPUs, summing to 24 min.", "BoltzTraP2, band interpolation and Boltzmann transport (22 atoms, 16 bands, 349 irreducible k-points): 5 s on 4 vCPUs (Intel Xeon).", "Together these used 6.4 vCPU-hours."]}}